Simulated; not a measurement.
{"material": "ZrSi on InGaAs₂(110)", "family": "semiconductors under one contact", "design": {"semiconductor": "InGaAs2", "face": "(110)", "contact": "ZrSi"}, "name": "ZrSi on InGaAs₂(110)", "semiconductor": "InGaAs2", "semiconductor_face": "(110)", "contact": "ZrSi", "contact_structure": "FeB type", "contact_space_group": "Pnma", "spin": "none, so any magnetic order is left out", "terminating_element": null, "segregated_element": null, "method": "Periodic cells of alternating semiconductor and contact, each with two interfaces and its own orientation of the contact, which takes the strain. The learned potential PET-MAD chose each cell's endings and arrangement. Our DFT code then relaxed all but the semiconductor's middle in r²SCAN (with that build's own PAW datasets, at 480 eV). That build's own runs of the bulk crystals set its energies and levels against tables of the crystals' lattices, energies of formation and HSE06 band edges. Those tables and the comparison with measurements were made beforehand, with older builds of our DFT code. A barrier joins r²SCAN's Fermi level to the bulk's HSE06 band edges through the electrostatic potential in that middle, with spin–orbit coupling in the valence edge. It and the interface energy are means of the cell's two interfaces. The interface energy is against the bulk semiconductor and the strained contact, whose strain energy is the learned potential's, at the chemical potentials given, which are in the middle of any range that is left free, and against the pure element for any added atoms. That with no reservoir has each cell at the potentials that favour it least, of those that the two crystals allow with the difference between the two mixed elements held as given. A relaxation has settled once its forces are under 0.12 eV/Å and the next step promises under 0.03 eV, or once they are under 0.35 eV/Å and two steps have gained under 0.03 eV.", "check_against_measurements": {"summary": "The calculated electron barriers were compared with 84 published values, for cleanly laid metals and a few silicides on 16 semiconductors, and their difference between two semiconductors under one contact was 0.42 eV off (root mean square), or 0.38 eV without two partly finished cases. Diamond, SiC, GaN and ZnO were then set aside, as their barriers had been 0.6 to 1.2 eV off in separate checks of changing the contact, and on the other eleven it was 0.30 eV off, against 0.58 eV for predicting none, with barriers that were 0.16 eV too low on average, and nearly 0.4 eV on ZnS, ZnTe and CdTe. The difference between two contacts on one III–V crystal was worse than predicting none, and so was that between two nitrides or other such compounds on Si or Ge. On Ge, counting a later comparison, six of the seven contacts that were calculated under 0.35 eV measure 0.49 to 0.60. The ordered alloys, InAs, GaSb, AlSb, AlP, BP, BAs, BeTe, CdSe, the polar faces of CdS, compound contacts on any of these but Si and Ge, hole barriers, interface energies and the effect of changing the face are unchecked.", "properties": {"electron barrier": {"bar": "missed, with an error in a change of 0.42 eV, against a bar of 0.40 and 1.50 for predicting no change, once two partly finished cases are counted", "least_change_taken_as_resolved": "0.45 eV"}}, "failed": {"a barrier's change between two contacts on one III–V crystal": "an error in a change of 0.22 eV, against a bar of 0.40 and 0.17 for predicting no change", "a barrier's change between two nitrides or other such compounds on Si or Ge": "an error in a change of 0.36 eV, against a bar of 0.40 and 0.26 for predicting no change"}}, "notes": ["arsenic's chemical potential is against its layers as r²SCAN relaxed them, which lie much further apart than in grey arsenic", "every interface is clean and at 0 K; the search lets the outer 3 to 4 Å of each crystal mix, which for a reactive metal can take up most or all of the contact, as that may be only 11 Å thick", "the search is short and can miss the lowest arrangement, and the barriers have no image lowering or band bending", "the k-mesh is shifted to leave out the zone's centre, so states at a band's very edge aren't sampled; a negative barrier means that the Fermi level lies in the band, and its size is rough", "VASP supplied the band edges' small steps from the k-mesh to the true extrema, and the spin–orbit shift", "the two mixed elements' chemical potentials differ as the energies of formation of InAs and GaAs do, or as nearly as the contact allows", "InGaAs₂ is an ordered crystal, which stands for the alloy with equal parts"], "caution": "Some of these results are doubtful; see the notes after them.", "electron_barrier_eV": -0.15, "hole_barrier_eV": 0.67, "hse06_band_gap_eV": 0.52, "interface_energy_J_per_m2": null, "interface_energy_with_no_reservoir_J_per_m2": null, "values_are": "means over the cells", "cells_without_a_result": 0, "barrier_standard_error_eV": 0.08, "barrier_standard_error_is": "from the difference between a cell's two interfaces", "chemical_potentials_against_the_elements_eV": {"In": -0.36, "Ga": -0.49, "As": -0.36, "Zr": -0.99, "Si": -0.99}, "cells": [{"contact_face": "(100)", "contact_strains_percent": [-3.9, -4.8], "area_angstrom2": 73.8, "formula": "As41Ga18In18Si24Zr33", "electron_barrier_eV": -0.13, "hole_barrier_eV": 0.65, "interface_energy_J_per_m2": null, "rough_electron_barriers_at_the_semiconductors_upper_and_lower_faces_from_the_field_in_its_middle_eV": [0.01, -0.27], "k_mesh": [4, 4, 1], "largest_force_eV_per_angstrom": 0.08, "relaxation_settled": true, "thickest_mixed_layer_angstrom": 1.7, "contact_atoms": 57, "contact_atoms_over_3.6_angstrom_from_the_semiconductors": 40, "structure_from_the_learned_potential": {"lattice_angstrom": [[4.154, 5.92, 0.0], [-8.308, 5.92, 0.0], [0.067, -1.135, 39.575]], "species": ["Si", "Si", "Si", "Si", "Si", "Si", "Si", "Si", "Zr", "Zr", "Zr", "Zr", "Zr", "Zr", "Zr", "Zr", "As", "As", "Ga", "Ga", "As", "As", "Ga", "As", "As", "As", "In", "As", "In", "In", "Ga", "Ga", "Ga", "As", "As", "As", "As", "In", "As", "In", "As", "In", "Ga", "As", "Ga", "As", "Ga", "As", "As", "In", "As", "In", "As", "In", "Ga", "As", "Ga", "As", "Ga", "As", "As", "In", "As", "In", "As", "In", "Ga", "As", "Ga", "As", "Ga", "As", "As", "As", "As", "In", "In", "In", "Ga", "Ga", "Ga", "As", "As", "As", "As", "In", "In", "Zr", "In", "As", "As", "As", "As", "As", "Zr", "Zr", "Zr", "Zr", "Zr", "Zr", "Zr", "Zr", "Si", "Si", "Si", "Si", "Si", "Si", "Si", "Si", "Zr", "Zr", "Zr", "Zr", "Zr", "Zr", "Zr", "Zr", "Si", "Si", "Si", "Si", "Si", "Si", "Si", "Si", "Zr", "Zr", "Zr", "Zr", "Zr", "Zr", "Zr", "Zr"], "cartesian_positions_angstrom": [[0.91, 6.094, -15.882], [-5.304, 6.078, -15.888], [-1.154, 3.082, -15.88], [-3.237, 8.978, -15.845], [0.802, 8.401, -15.336], [-1.33, 5.413, -15.328], [-3.392, 11.29, -15.333], [-5.461, 8.362, -15.329], [0.866, 3.906, -14.378], [-1.154, 9.846, -14.338], [2.928, 6.811, -14.189], [-3.309, 6.829, -14.054], [-0.249, 6.917, -13.401], [-6.468, 6.809, -13.391], [-4.351, 9.698, -13.31], [-2.188, 3.845, -13.257], [0.098, 2.529, -12.207], [-2.053, 8.735, -12.138], [-4.474, 5.21, -11.752], [0.343, 5.014, -11.522], [-2.048, 5.977, -11.535], [1.66, 7.353, -11.559], [3.744, 5.911, -11.473], [-5.014, 7.695, -11.454], [-4.23, 4.51, -9.336], [-4.128, 10.72, -9.309], [-2.172, 8.91, -9.416], [0.126, 4.336, -9.189], [-2.124, 2.981, -9.354], [-5.971, 8.858, -9.215], [-0.002, 5.918, -7.265], [-4.145, 5.873, -7.264], [-4.171, 11.917, -7.185], [-2.112, 7.27, -7.357], [2.049, 7.297, -7.284], [-6.18, 7.236, -7.221], [-4.154, 4.557, -5.193], [-2.077, 8.88, -5.193], [-4.154, 10.478, -5.193], [-6.231, 8.88, -5.193], [0.0, 4.557, -5.193], [-2.077, 2.96, -5.193], [-4.154, 5.92, -3.116], [-2.077, 7.283, -3.116], [-8.308, 5.92, -3.116], [-6.231, 7.283, -3.116], [0.0, 5.92, -3.116], [2.077, 7.283, -3.116], [-4.154, 4.557, -1.038], [-2.077, 8.88, -1.038], [-4.154, 10.478, -1.038], [-6.231, 8.88, -1.038], [0.0, 4.557, -1.038], [-2.077, 2.96, -1.038], [-4.154, 5.92, 1.038], [-2.077, 7.283, 1.038], [-8.308, 5.92, 1.038], [-6.231, 7.283, 1.038], [-0.0, 5.92, 1.038], [2.077, 7.283, 1.038], [-4.154, 4.557, 3.116], [-2.077, 8.88, 3.116], [-4.154, 10.478, 3.116], [-6.231, 8.88, 3.116], [0.0, 4.557, 3.116], [-2.077, 2.96, 3.116], [-4.154, 5.92, 5.193], [-2.077, 7.283, 5.193], [-8.308, 5.92, 5.193], [-6.231, 7.283, 5.193], [-0.0, 5.92, 5.193], [2.077, 7.283, 5.193], [-4.204, 4.438, 7.178], [-4.155, 10.465, 7.272], [0.032, 4.609, 7.278], [-2.016, 3.012, 7.239], [-6.248, 8.887, 7.269], [-2.144, 8.778, 7.364], [-4.207, 6.065, 8.923], [-4.222, 12.009, 9.195], [0.109, 5.829, 9.421], [2.039, 7.487, 9.398], [-2.09, 7.128, 9.486], [-6.206, 7.348, 9.532], [-4.524, 10.256, 10.943], [0.799, 4.799, 11.755], [-3.057, 8.012, 11.804], [-6.45, 5.828, 11.8], [-1.648, 2.304, 11.923], [-4.382, 4.314, 12.391], [-0.233, 7.705, 13.268], [-2.063, 5.135, 13.263], [-6.355, 7.97, 13.348], [-4.341, 10.876, 13.368], [-4.27, 6.469, 14.276], [-0.17, 3.474, 14.293], [1.892, 6.455, 14.349], [-2.174, 9.424, 14.35], [-3.266, 3.497, 15.284], [-5.334, 9.4, 15.389], [-7.391, 6.46, 15.385], [-1.197, 6.452, 15.483], [-1.096, 1.952, 16.31], [0.962, 4.91, 16.324], [-5.232, 4.936, 16.329], [-3.196, 7.898, 16.332], [-1.23, 4.232, 16.941], [0.878, 7.229, 16.94], [-3.278, 10.19, 16.947], [-5.368, 7.218, 16.959], [-1.146, 8.665, 17.964], [3.0, 5.699, 17.969], [-3.226, 5.699, 17.976], [0.92, 2.732, 17.973], [-6.34, 5.698, 18.99], [-2.186, 2.734, 18.994], [-4.267, 8.662, 18.985], [-0.113, 5.698, 18.974], [-4.339, 4.263, 20.021], [-0.183, 1.303, 20.022], [-2.26, 7.233, 20.016], [1.886, 4.267, 20.018], [-4.218, 10.837, 20.601], [-0.06, 7.88, 20.596], [-6.294, 7.883, 20.6], [-2.135, 4.928, 20.595], [-2.213, 9.4, 21.655], [1.946, 6.452, 21.637], [-4.284, 6.453, 21.631], [-0.134, 3.491, 21.652], [-7.405, 6.437, 22.638], [-3.25, 3.498, 22.626], [-5.336, 9.404, 22.647], [-1.172, 6.458, 22.642]]}, "structure_relaxed_in_r2scan": {"lattice_angstrom": [[4.154, 5.92, 0.0], [-8.308, 5.92, 0.0], [0.134, -1.151, 39.552]], "species": ["Si", "Si", "Si", "Si", "Si", "Si", "Si", "Si", "Zr", "Zr", "Zr", "Zr", "Zr", "Zr", "Zr", "Zr", "As", "As", "Ga", "Ga", "As", "As", "Ga", "As", "As", "As", "In", "As", "In", "In", "Ga", "Ga", "Ga", "As", "As", "As", "As", "In", "As", "In", "As", "In", "Ga", "As", "Ga", "As", "Ga", "As", "As", "In", "As", "In", "As", "In", "Ga", "As", "Ga", "As", "Ga", "As", "As", "In", "As", "In", "As", "In", "Ga", "As", "Ga", "As", "Ga", "As", "As", "As", "As", "In", "In", "In", "Ga", "Ga", "Ga", "As", "As", "As", "As", "In", "In", "Zr", "In", "As", "As", "As", "As", "As", "Zr", "Zr", "Zr", "Zr", "Zr", "Zr", "Zr", "Zr", "Si", "Si", "Si", "Si", "Si", "Si", "Si", "Si", "Zr", "Zr", "Zr", "Zr", "Zr", "Zr", "Zr", "Zr", "Si", "Si", "Si", "Si", "Si", "Si", "Si", "Si", "Zr", "Zr", "Zr", "Zr", "Zr", "Zr", "Zr", "Zr"], "cartesian_positions_angstrom": [[0.941, 6.08, -15.871], [-5.27, 6.052, -15.888], [-1.122, 3.064, -15.879], [-3.215, 8.962, -15.862], [0.811, 8.401, -15.314], [-1.291, 5.396, -15.323], [-3.36, 11.281, -15.338], [-5.454, 8.341, -15.357], [0.897, 3.895, -14.365], [-1.166, 9.839, -14.287], [2.955, 6.803, -14.192], [-3.304, 6.834, -14.078], [-0.246, 6.925, -13.378], [-6.455, 6.818, -13.406], [-4.381, 9.713, -13.381], [-2.186, 3.866, -13.274], [0.054, 2.512, -12.215], [-2.095, 8.758, -12.112], [-4.485, 5.218, -11.798], [0.445, 4.968, -11.581], [-2.025, 5.924, -11.531], [1.666, 7.394, -11.552], [3.616, 5.8, -11.48], [-5.005, 7.737, -11.481], [-4.246, 4.541, -9.347], [-4.146, 10.709, -9.271], [-2.174, 8.927, -9.4], [0.126, 4.346, -9.216], [-2.133, 3.011, -9.354], [-5.987, 8.832, -9.202], [0.013, 5.905, -7.284], [-4.148, 5.873, -7.27], [-4.186, 11.918, -7.183], [-2.101, 7.265, -7.35], [2.042, 7.313, -7.279], [-6.19, 7.228, -7.197], [-4.154, 4.557, -5.193], [-2.077, 8.88, -5.193], [-4.154, 10.478, -5.193], [-6.231, 8.88, -5.193], [0.0, 4.557, -5.193], [-2.077, 2.96, -5.193], [-4.154, 5.92, -3.116], [-2.077, 7.283, -3.116], [-8.308, 5.92, -3.116], [-6.231, 7.283, -3.116], [0.0, 5.92, -3.116], [2.077, 7.283, -3.116], [-4.154, 4.557, -1.038], [-2.077, 8.88, -1.038], [-4.154, 10.478, -1.038], [-6.231, 8.88, -1.038], [0.0, 4.557, -1.038], [-2.077, 2.96, -1.038], [-4.154, 5.92, 1.038], [-2.077, 7.283, 1.038], [-8.308, 5.92, 1.038], [-6.231, 7.283, 1.038], [0.0, 5.92, 1.038], [2.077, 7.283, 1.038], [-4.154, 4.557, 3.116], [-2.077, 8.88, 3.116], [-4.154, 10.478, 3.116], [-6.231, 8.88, 3.116], [0.0, 4.557, 3.116], [-2.077, 2.96, 3.116], [-4.154, 5.92, 5.193], [-2.077, 7.283, 5.193], [-8.308, 5.92, 5.193], [-6.231, 7.283, 5.193], [0.0, 5.92, 5.193], [2.077, 7.283, 5.193], [-4.313, 4.522, 7.259], [-4.228, 10.464, 7.24], [-0.068, 4.623, 7.263], [-2.154, 3.043, 7.252], [-6.343, 8.926, 7.222], [-2.193, 8.785, 7.36], [-4.463, 5.869, 9.343], [-4.416, 12.004, 9.158], [-0.071, 5.824, 9.448], [1.888, 7.493, 9.398], [-2.264, 7.08, 9.367], [-6.452, 7.447, 9.423], [-4.684, 10.229, 10.933], [0.823, 4.881, 11.771], [-2.829, 8.185, 11.657], [-6.754, 6.105, 11.668], [-1.635, 2.345, 11.907], [-4.658, 4.636, 11.66], [0.005, 7.806, 13.376], [-2.048, 4.945, 13.373], [-6.2, 8.004, 13.36], [-4.26, 10.775, 13.382], [-4.151, 6.392, 14.114], [-0.039, 3.444, 14.322], [2.03, 6.399, 14.388], [-1.999, 9.416, 14.218], [-3.128, 3.445, 15.398], [-5.223, 9.362, 15.416], [-7.282, 6.429, 15.346], [-1.048, 6.397, 15.422], [-0.977, 1.918, 16.32], [1.075, 4.869, 16.337], [-5.122, 4.915, 16.247], [-3.069, 7.848, 16.232], [-1.108, 4.213, 16.975], [0.987, 7.176, 16.975], [-3.152, 10.144, 16.913], [-5.251, 7.174, 16.942], [-1.044, 8.63, 17.935], [3.119, 5.656, 17.952], [-3.121, 5.668, 17.955], [1.036, 2.698, 17.962], [-6.249, 5.666, 18.97], [-2.095, 2.713, 19.004], [-4.176, 8.635, 18.957], [-0.017, 5.67, 18.996], [-4.251, 4.241, 19.99], [-0.088, 1.275, 19.994], [-2.172, 7.21, 19.978], [1.983, 4.24, 20.0], [-4.111, 10.794, 20.579], [0.04, 7.846, 20.59], [-6.187, 7.842, 20.574], [-2.037, 4.894, 20.592], [-2.113, 9.363, 21.624], [2.045, 6.418, 21.61], [-4.187, 6.415, 21.594], [-0.028, 3.454, 21.63], [-7.312, 6.407, 22.606], [-3.155, 3.462, 22.618], [-5.237, 9.366, 22.618], [-1.075, 6.43, 22.637]]}}, {"contact_face": "(010)", "contact_strains_percent": [3.2, -4.1], "area_angstrom2": 73.8, "formula": "As35Ga16In16Si24Zr28", "electron_barrier_eV": -0.11, "hole_barrier_eV": 0.63, "interface_energy_J_per_m2": null, "rough_electron_barriers_at_the_semiconductors_upper_and_lower_faces_from_the_field_in_its_middle_eV": [0.06, -0.29], "k_mesh": [4, 4, 1], "largest_force_eV_per_angstrom": 0.063, "relaxation_settled": true, "thickest_mixed_layer_angstrom": 0.2, "contact_atoms": 52, "contact_atoms_over_3.6_angstrom_from_the_semiconductors": 27, "structure_from_the_learned_potential": {"lattice_angstrom": [[4.154, 5.92, 0.0], [-8.308, 5.92, 0.0], [-2.293, -0.718, 35.47]], "species": ["Si", "Zr", "Si", "Zr", "Si", "Zr", "Zr", "Si", "Zr", "Si", "Zr", "Zr", "As", "Si", "Zr", "As", "Ga", "As", "As", "In", "As", "In", "In", "Ga", "Ga", "Ga", "As", "As", "As", "As", "In", "As", "In", "As", "In", "Ga", "As", "Ga", "As", "Ga", "As", "As", "In", "As", "In", "As", "In", "Ga", "As", "Ga", "As", "Ga", "As", "As", "In", "As", "In", "As", "In", "Ga", "As", "Ga", "As", "Ga", "As", "As", "As", "As", "In", "In", "In", "Ga", "Ga", "As", "Ga", "As", "As", "As", "As", "In", "As", "Zr", "Zr", "Zr", "Si", "Zr", "Si", "Si", "Si", "Zr", "Zr", "Si", "Zr", "Si", "Zr", "Zr", "Zr", "Si", "Si", "Zr", "Zr", "Si", "Si", "Si", "Si", "Si", "Si", "Zr", "Zr", "Zr", "Zr", "Zr", "Zr", "Si", "Si", "Zr", "Zr", "Si", "Si"], "cartesian_positions_angstrom": [[-6.131, 5.168, -13.885], [-5.75, 8.092, -13.887], [-1.961, 2.198, -13.847], [-0.581, 8.813, -13.838], [0.993, 4.524, -13.842], [3.605, 5.862, -13.839], [-1.603, 5.147, -13.825], [-3.148, 7.521, -13.787], [-4.232, 5.763, -12.004], [2.416, 4.146, -12.009], [-3.225, 9.61, -11.997], [0.888, 6.473, -11.95], [-2.822, 3.428, -11.946], [-1.788, 7.195, -11.83], [-0.063, 2.91, -11.835], [-6.818, 6.566, -11.787], [3.334, 6.2, -10.643], [0.036, 4.933, -9.611], [-4.155, 4.74, -9.385], [-1.81, 8.698, -9.436], [-4.147, 10.275, -9.226], [1.881, 2.948, -9.398], [-2.019, 3.196, -9.216], [0.007, 5.918, -7.266], [-4.184, 5.927, -7.249], [-4.113, 11.819, -7.228], [2.115, 7.286, -7.307], [-6.253, 7.29, -7.308], [-2.07, 7.268, -7.277], [-4.154, 4.557, -5.193], [-2.077, 8.88, -5.193], [-4.154, 10.478, -5.193], [-6.231, 8.88, -5.193], [0.0, 4.557, -5.193], [-2.077, 2.96, -5.193], [-4.154, 5.92, -3.116], [-2.077, 7.283, -3.116], [-8.308, 5.92, -3.116], [-6.231, 7.283, -3.116], [0.0, 5.92, -3.116], [2.077, 7.283, -3.116], [-4.154, 4.557, -1.038], [-2.077, 8.88, -1.038], [-4.154, 10.478, -1.038], [-6.231, 8.88, -1.038], [0.0, 4.557, -1.038], [-2.077, 2.96, -1.038], [-4.154, 5.92, 1.038], [-2.077, 7.283, 1.038], [-8.308, 5.92, 1.038], [-6.231, 7.283, 1.038], [-0.0, 5.92, 1.038], [2.077, 7.283, 1.038], [-4.154, 4.557, 3.116], [-2.077, 8.88, 3.116], [-4.154, 10.478, 3.116], [-6.231, 8.88, 3.116], [0.0, 4.557, 3.116], [-2.077, 2.96, 3.116], [-4.154, 5.92, 5.193], [-2.077, 7.283, 5.193], [-8.308, 5.92, 5.193], [-6.231, 7.283, 5.193], [-0.0, 5.92, 5.193], [2.077, 7.283, 5.193], [-4.175, 10.47, 7.169], [-4.155, 4.527, 7.221], [0.013, 4.551, 7.33], [-2.081, 8.902, 7.246], [-2.06, 2.937, 7.334], [-6.263, 8.833, 7.354], [4.077, 6.155, 9.014], [-4.27, 5.982, 9.166], [-2.07, 7.126, 9.227], [0.058, 5.73, 9.538], [2.012, 7.369, 9.521], [-6.276, 7.338, 9.697], [-4.266, 10.229, 10.57], [-3.819, 4.411, 11.195], [-1.904, 8.57, 11.396], [0.103, 3.465, 12.085], [-1.394, 5.687, 12.113], [-6.513, 5.38, 12.195], [-2.391, 2.222, 12.17], [3.138, 5.736, 12.245], [-5.613, 8.715, 12.246], [-3.986, 6.567, 12.338], [-0.182, 7.446, 13.936], [-4.278, 10.404, 14.09], [0.24, 1.448, 14.114], [1.259, 5.146, 14.116], [-1.299, 3.812, 14.139], [-3.892, 4.44, 14.145], [-5.428, 6.788, 14.193], [-2.856, 8.122, 14.196], [-2.406, 2.097, 15.966], [-6.535, 5.069, 16.001], [3.197, 5.748, 15.977], [-0.928, 8.714, 15.975], [-1.319, 5.84, 15.966], [-5.501, 8.791, 16.008], [0.191, 3.451, 15.995], [-3.936, 6.414, 16.032], [-1.289, 3.815, 17.856], [-5.438, 6.772, 17.878], [-0.133, 7.437, 17.874], [-4.283, 10.396, 17.871], [1.299, 5.16, 17.862], [-2.842, 8.121, 17.878], [0.253, 1.451, 17.868], [-3.897, 4.406, 17.888], [-2.383, 2.12, 19.748], [-6.532, 5.078, 19.758], [3.193, 5.757, 19.74], [-0.949, 8.717, 19.764], [-1.348, 5.822, 19.753], [-5.502, 8.775, 19.737], [0.193, 3.475, 19.733], [-3.968, 6.423, 19.76]]}, "structure_relaxed_in_r2scan": {"lattice_angstrom": [[4.154, 5.92, 0.0], [-8.308, 5.92, 0.0], [-2.283, -0.733, 35.556]], "species": ["Si", "Zr", "Si", "Zr", "Si", "Zr", "Zr", "Si", "Zr", "Si", "Zr", "Zr", "As", "Si", "Zr", "As", "Ga", "As", "As", "In", "As", "In", "In", "Ga", "Ga", "Ga", "As", "As", "As", "As", "In", "As", "In", "As", "In", "Ga", "As", "Ga", "As", "Ga", "As", "As", "In", "As", "In", "As", "In", "Ga", "As", "Ga", "As", "Ga", "As", "As", "In", "As", "In", "As", "In", "Ga", "As", "Ga", "As", "Ga", "As", "As", "As", "As", "In", "In", "In", "Ga", "Ga", "As", "Ga", "As", "As", "As", "As", "In", "As", "Zr", "Zr", "Zr", "Si", "Zr", "Si", "Si", "Si", "Zr", "Zr", "Si", "Zr", "Si", "Zr", "Zr", "Zr", "Si", "Si", "Zr", "Zr", "Si", "Si", "Si", "Si", "Si", "Si", "Zr", "Zr", "Zr", "Zr", "Zr", "Zr", "Si", "Si", "Zr", "Zr", "Si", "Si"], "cartesian_positions_angstrom": [[-6.114, 5.164, -13.899], [-5.764, 8.09, -13.912], [-1.965, 2.204, -13.873], [-0.594, 8.786, -13.861], [0.981, 4.536, -13.842], [3.579, 5.844, -13.852], [-1.627, 5.157, -13.834], [-3.157, 7.532, -13.82], [-4.232, 5.787, -11.997], [2.406, 4.138, -12.006], [-3.234, 9.603, -11.992], [0.873, 6.485, -11.928], [-2.833, 3.445, -11.977], [-1.804, 7.205, -11.818], [-0.06, 2.902, -11.816], [-6.83, 6.548, -11.829], [3.331, 6.202, -10.643], [0.075, 4.934, -9.594], [-4.136, 4.74, -9.367], [-1.797, 8.707, -9.445], [-4.136, 10.28, -9.209], [1.915, 2.92, -9.42], [-1.99, 3.185, -9.214], [-0.002, 5.912, -7.276], [-4.184, 5.936, -7.246], [-4.108, 11.817, -7.233], [2.104, 7.279, -7.292], [-6.251, 7.3, -7.29], [-2.07, 7.276, -7.274], [-4.154, 4.557, -5.193], [-2.077, 8.88, -5.193], [-4.154, 10.478, -5.193], [-6.231, 8.88, -5.193], [0.0, 4.557, -5.193], [-2.077, 2.96, -5.193], [-4.154, 5.92, -3.116], [-2.077, 7.283, -3.116], [-8.308, 5.92, -3.116], [-6.231, 7.283, -3.116], [0.0, 5.92, -3.116], [2.077, 7.283, -3.116], [-4.154, 4.557, -1.038], [-2.077, 8.88, -1.038], [-4.154, 10.478, -1.038], [-6.231, 8.88, -1.038], [0.0, 4.557, -1.038], [-2.077, 2.96, -1.038], [-4.154, 5.92, 1.038], [-2.077, 7.283, 1.038], [-8.308, 5.92, 1.038], [-6.231, 7.283, 1.038], [0.0, 5.92, 1.038], [2.077, 7.283, 1.038], [-4.154, 4.557, 3.116], [-2.077, 8.88, 3.116], [-4.154, 10.478, 3.116], [-6.231, 8.88, 3.116], [0.0, 4.557, 3.116], [-2.077, 2.96, 3.116], [-4.154, 5.92, 5.193], [-2.077, 7.283, 5.193], [-8.308, 5.92, 5.193], [-6.231, 7.283, 5.193], [0.0, 5.92, 5.193], [2.077, 7.283, 5.193], [-4.172, 10.476, 7.155], [-4.165, 4.512, 7.19], [0.015, 4.568, 7.315], [-2.092, 8.884, 7.272], [-2.055, 2.949, 7.33], [-6.259, 8.849, 7.347], [4.101, 6.189, 8.987], [-4.285, 5.964, 9.146], [-2.078, 7.095, 9.225], [0.092, 5.719, 9.576], [2.026, 7.382, 9.496], [-6.258, 7.376, 9.635], [-4.292, 10.258, 10.533], [-3.815, 4.406, 11.176], [-1.944, 8.559, 11.391], [0.13, 3.458, 12.097], [-1.359, 5.688, 12.116], [-6.537, 5.334, 12.192], [-2.387, 2.216, 12.177], [3.127, 5.75, 12.245], [-5.594, 8.703, 12.2], [-3.993, 6.548, 12.317], [-0.158, 7.448, 13.931], [-4.276, 10.398, 14.091], [0.232, 1.444, 14.11], [1.258, 5.119, 14.123], [-1.292, 3.816, 14.142], [-3.89, 4.411, 14.131], [-5.441, 6.794, 14.177], [-2.873, 8.111, 14.178], [-2.406, 2.112, 15.986], [-6.533, 5.084, 16.002], [3.189, 5.743, 15.994], [-0.95, 8.701, 15.973], [-1.311, 5.836, 15.98], [-5.488, 8.788, 16.0], [0.191, 3.44, 16.02], [-3.936, 6.392, 16.04], [-1.302, 3.817, 17.888], [-5.442, 6.776, 17.899], [-0.122, 7.431, 17.896], [-4.276, 10.388, 17.897], [1.293, 5.132, 17.895], [-2.845, 8.099, 17.914], [0.235, 1.436, 17.902], [-3.915, 4.388, 17.912], [-2.38, 2.141, 19.804], [-6.527, 5.096, 19.799], [3.177, 5.749, 19.801], [-0.956, 8.712, 19.811], [-1.338, 5.819, 19.793], [-5.495, 8.772, 19.787], [0.18, 3.46, 19.786], [-3.968, 6.405, 19.812]]}}, {"contact_face": "(101)", "contact_strains_percent": [4.0, -5.5], "area_angstrom2": 98.4, "formula": "As48Ga24In23Si36Zr45", "electron_barrier_eV": -0.2, "hole_barrier_eV": 0.72, "interface_energy_J_per_m2": null, "rough_electron_barriers_at_the_semiconductors_upper_and_lower_faces_from_the_field_in_its_middle_eV": [-0.1, -0.3], "k_mesh": [4, 2, 1], "largest_force_eV_per_angstrom": 0.086, "relaxation_settled": true, "thickest_mixed_layer_angstrom": 2.4, "contact_atoms": 81, "contact_atoms_over_3.6_angstrom_from_the_semiconductors": 55, "structure_from_the_learned_potential": {"lattice_angstrom": [[8.308, 0.0, 0.0], [0.0, 11.84, 0.0], [-3.809, -0.346, 39.016]], "species": ["Zr", "Zr", "Zr", "Si", "Si", "Si", "Si", "Si", "Si", "Si", "Si", "Si", "Si", "Si", "Si", "Zr", "Zr", "Zr", "Zr", "Zr", "Zr", "Zr", "Zr", "Zr", "Ga", "Zr", "As", "As", "As", "Ga", "As", "Ga", "Ga", "Zr", "As", "In", "As", "As", "In", "As", "In", "In", "Ga", "Ga", "Ga", "As", "Ga", "As", "As", "As", "As", "In", "As", "In", "As", "In", "As", "In", "Ga", "As", "Ga", "As", "Ga", "As", "Ga", "As", "As", "In", "As", "In", "As", "In", "As", "In", "Ga", "As", "Ga", "As", "Ga", "As", "Ga", "As", "As", "In", "As", "In", "As", "In", "As", "In", "Ga", "As", "Ga", "As", "Ga", "As", "Ga", "As", "As", "As", "As", "In", "As", "In", "In", "In", "Ga", "Ga", "Ga", "As", "As", "As", "As", "Zr", "In", "Ga", "As", "As", "As", "In", "In", "As", "Zr", "Zr", "Zr", "Zr", "Zr", "Zr", "Zr", "Zr", "Zr", "Si", "Si", "Si", "Si", "Si", "Si", "Si", "Si", "Si", "Si", "Si", "Si", "Zr", "Zr", "Zr", "Zr", "Zr", "Zr", "Zr", "Zr", "Zr", "Zr", "Zr", "Zr", "Si", "Si", "Si", "Si", "Si", "Si", "Si", "Si", "Si", "Si", "Si", "Si", "Zr", "Zr", "Zr", "Zr", "Zr", "Zr", "Zr", "Zr", "Zr"], "cartesian_positions_angstrom": [[6.309, 9.302, -16.378], [6.312, 5.338, -16.37], [6.307, 1.457, -16.354], [8.194, 7.334, -16.328], [8.23, 3.389, -16.286], [8.19, 11.295, -16.276], [3.584, 9.331, -15.938], [3.588, 1.428, -15.85], [3.594, 5.352, -15.831], [4.871, 11.281, -15.146], [4.877, 7.318, -15.099], [4.87, 3.423, -14.971], [0.328, 5.378, -14.941], [0.265, 1.43, -14.807], [0.276, 9.281, -14.795], [2.15, 7.38, -14.722], [2.128, 11.278, -14.635], [2.14, 3.375, -14.501], [7.129, 11.254, -13.692], [7.145, 7.237, -13.691], [7.193, 3.494, -13.653], [4.403, 9.337, -13.29], [4.576, 1.325, -13.209], [4.432, 5.466, -13.042], [1.262, 5.414, -12.6], [1.002, 9.328, -12.137], [2.911, 7.42, -11.964], [2.356, 2.02, -11.874], [6.602, 9.006, -11.833], [0.66, 0.255, -11.736], [6.81, 1.765, -11.694], [3.198, 11.257, -11.615], [7.192, 5.556, -11.462], [6.018, 11.306, -10.68], [4.248, 4.741, -9.668], [2.145, 3.202, -9.499], [8.201, 4.614, -9.37], [0.023, 10.63, -9.323], [2.014, 8.622, -9.427], [3.965, 10.477, -9.154], [6.138, 2.998, -9.235], [6.244, 8.862, -9.069], [4.13, 5.789, -7.385], [8.322, 5.863, -7.259], [0.1, 11.907, -7.209], [2.085, 1.524, -7.387], [4.074, 11.91, -7.169], [6.23, 1.291, -7.28], [2.081, 7.207, -7.262], [6.217, 7.157, -7.196], [0.0, 10.478, -5.193], [6.231, 8.88, -5.193], [0.0, 4.557, -5.193], [6.231, 2.96, -5.193], [4.154, 10.478, -5.193], [2.077, 8.88, -5.193], [4.154, 4.557, -5.193], [2.077, 2.96, -5.193], [0.0, 0.0, -3.116], [6.231, 7.283, -3.116], [0.0, 5.92, -3.116], [6.231, 1.363, -3.116], [4.154, 0.0, -3.116], [2.077, 7.283, -3.116], [4.154, 5.92, -3.116], [2.077, 1.363, -3.116], [0.0, 10.478, -1.038], [6.231, 8.88, -1.038], [0.0, 4.557, -1.038], [6.231, 2.96, -1.038], [4.154, 10.478, -1.038], [2.077, 8.88, -1.038], [4.154, 4.557, -1.038], [2.077, 2.96, -1.038], [0.0, 0.0, 1.038], [6.231, 7.283, 1.038], [0.0, 5.92, 1.038], [6.231, 1.363, 1.038], [4.154, 0.0, 1.038], [2.077, 7.283, 1.038], [4.154, 5.92, 1.038], [2.077, 1.363, 1.038], [0.0, 10.478, 3.116], [6.231, 8.88, 3.116], [0.0, 4.557, 3.116], [6.231, 2.96, 3.116], [4.154, 10.478, 3.116], [2.077, 8.88, 3.116], [4.154, 4.557, 3.116], [2.077, 2.96, 3.116], [0.0, 0.0, 5.193], [6.231, 7.283, 5.193], [0.0, 5.92, 5.193], [6.231, 1.363, 5.193], [4.154, 0.0, 5.193], [2.077, 7.283, 5.193], [4.154, 5.92, 5.193], [2.077, 1.363, 5.193], [4.191, 4.476, 7.16], [4.016, 10.448, 7.182], [8.292, 10.583, 7.308], [6.199, 9.026, 7.158], [0.035, 4.642, 7.41], [6.338, 2.944, 7.296], [2.061, 2.897, 7.287], [1.938, 8.853, 7.293], [4.261, 5.994, 9.031], [3.973, 11.717, 9.277], [0.013, 12.057, 9.334], [6.045, 1.255, 9.306], [6.077, 7.658, 9.453], [2.109, 7.336, 9.506], [2.131, 1.568, 9.681], [1.314, 4.706, 9.882], [3.982, 9.158, 10.699], [8.202, 6.992, 10.934], [3.737, 4.799, 11.216], [0.467, 10.673, 11.249], [8.17, 3.08, 11.336], [5.278, 2.37, 11.57], [5.567, 6.912, 12.015], [5.61, 11.044, 12.339], [2.359, 6.976, 12.542], [2.324, 2.919, 12.567], [2.611, 11.046, 12.658], [7.967, 0.934, 13.059], [7.962, 5.117, 13.084], [7.904, 9.028, 13.099], [4.661, 4.982, 14.102], [4.671, 8.971, 14.125], [4.687, 1.104, 14.217], [6.58, 3.062, 14.273], [6.552, 7.012, 14.443], [6.559, 10.938, 14.515], [1.939, 8.983, 14.467], [1.929, 5.008, 14.49], [1.918, 1.063, 14.536], [3.215, 6.979, 15.311], [3.199, 3.062, 15.339], [3.235, 10.944, 15.398], [6.914, 5.014, 15.775], [6.948, 1.098, 15.78], [6.922, 8.961, 15.815], [0.506, 3.062, 15.837], [0.517, 7.0, 15.839], [0.528, 10.929, 15.856], [5.432, 3.046, 16.921], [5.414, 6.99, 16.946], [5.438, 10.95, 16.978], [2.782, 5.025, 17.268], [2.789, 8.954, 17.271], [2.786, 1.094, 17.297], [7.736, 5.025, 18.4], [7.74, 8.975, 18.415], [7.746, 1.07, 18.406], [1.307, 3.056, 18.507], [1.309, 6.992, 18.499], [1.326, 10.941, 18.504], [5.001, 5.011, 18.843], [4.994, 8.967, 18.865], [5.006, 1.088, 18.867], [6.319, 3.041, 19.634], [6.305, 7.002, 19.636], [6.305, 10.947, 19.656], [1.69, 5.013, 19.98], [1.696, 8.966, 19.982], [1.696, 1.086, 19.993], [3.577, 3.053, 20.098], [3.57, 6.982, 20.078], [3.574, 10.951, 20.098], [0.22, 3.051, 21.231], [0.22, 6.978, 21.194], [0.223, 10.959, 21.181], [5.9, 5.015, 21.531], [5.863, 8.977, 21.563], [5.882, 1.081, 21.573]]}, "structure_relaxed_in_r2scan": {"lattice_angstrom": [[8.308, 0.0, 0.0], [0.0, 11.84, 0.0], [-3.76, -0.342, 39.06]], "species": ["Zr", "Zr", "Zr", "Si", "Si", "Si", "Si", "Si", "Si", "Si", "Si", "Si", "Si", "Si", "Si", "Zr", "Zr", "Zr", "Zr", "Zr", "Zr", "Zr", "Zr", "Zr", "Ga", "Zr", "As", "As", "As", "Ga", "As", "Ga", "Ga", "Zr", "As", "In", "As", "As", "In", "As", "In", "In", "Ga", "Ga", "Ga", "As", "Ga", "As", "As", "As", "As", "In", "As", "In", "As", "In", "As", "In", "Ga", "As", "Ga", "As", "Ga", "As", "Ga", "As", "As", "In", "As", "In", "As", "In", "As", "In", "Ga", "As", "Ga", "As", "Ga", "As", "Ga", "As", "As", "In", "As", "In", "As", "In", "As", "In", "Ga", "As", "Ga", "As", "Ga", "As", "Ga", "As", "As", "As", "As", "In", "As", "In", "In", "In", "Ga", "Ga", "Ga", "As", "As", "As", "As", "Zr", "In", "Ga", "As", "As", "As", "In", "In", "As", "Zr", "Zr", "Zr", "Zr", "Zr", "Zr", "Zr", "Zr", "Zr", "Si", "Si", "Si", "Si", "Si", "Si", "Si", "Si", "Si", "Si", "Si", "Si", "Zr", "Zr", "Zr", "Zr", "Zr", "Zr", "Zr", "Zr", "Zr", "Zr", "Zr", "Zr", "Si", "Si", "Si", "Si", "Si", "Si", "Si", "Si", "Si", "Si", "Si", "Si", "Zr", "Zr", "Zr", "Zr", "Zr", "Zr", "Zr", "Zr", "Zr"], "cartesian_positions_angstrom": [[6.307, 9.294, -16.41], [6.311, 5.342, -16.402], [6.305, 1.451, -16.392], [8.184, 7.334, -16.366], [8.205, 3.38, -16.316], [8.164, 11.291, -16.289], [3.56, 9.325, -15.972], [3.579, 1.418, -15.887], [3.588, 5.356, -15.907], [4.88, 11.276, -15.164], [4.895, 7.327, -15.143], [4.894, 3.41, -15.017], [0.32, 5.368, -14.966], [0.248, 1.428, -14.79], [0.287, 9.295, -14.82], [2.142, 7.359, -14.768], [2.123, 11.284, -14.673], [2.148, 3.375, -14.593], [7.121, 11.228, -13.678], [7.157, 7.259, -13.71], [7.194, 3.506, -13.632], [4.401, 9.325, -13.326], [4.571, 1.336, -13.262], [4.443, 5.477, -13.158], [1.327, 5.36, -12.681], [1.006, 9.28, -12.162], [2.916, 7.373, -12.013], [2.351, 1.955, -11.879], [6.602, 8.97, -11.825], [0.643, 0.191, -11.719], [6.76, 1.787, -11.667], [3.185, 11.223, -11.665], [7.3, 5.523, -11.506], [6.002, 11.269, -10.744], [4.259, 4.764, -9.618], [2.181, 3.19, -9.514], [8.238, 4.614, -9.369], [0.016, 10.648, -9.293], [1.982, 8.624, -9.422], [3.979, 10.441, -9.147], [6.162, 3.017, -9.235], [6.26, 8.892, -9.037], [4.122, 5.774, -7.37], [8.325, 5.874, -7.268], [0.079, 11.924, -7.21], [2.086, 1.518, -7.381], [4.08, 11.9, -7.191], [6.22, 1.322, -7.256], [2.084, 7.214, -7.24], [6.209, 7.157, -7.19], [0.0, 10.478, -5.193], [6.231, 8.88, -5.193], [0.0, 4.557, -5.193], [6.231, 2.96, -5.193], [4.154, 10.478, -5.193], [2.077, 8.88, -5.193], [4.154, 4.557, -5.193], [2.077, 2.96, -5.193], [0.0, 0.0, -3.116], [6.231, 7.283, -3.116], [0.0, 5.92, -3.116], [6.231, 1.363, -3.116], [4.154, 0.0, -3.116], [2.077, 7.283, -3.116], [4.154, 5.92, -3.116], [2.077, 1.363, -3.116], [0.0, 10.478, -1.038], [6.231, 8.88, -1.038], [0.0, 4.557, -1.038], [6.231, 2.96, -1.038], [4.154, 10.478, -1.038], [2.077, 8.88, -1.038], [4.154, 4.557, -1.038], [2.077, 2.96, -1.038], [0.0, 0.0, 1.038], [6.231, 7.283, 1.038], [0.0, 5.92, 1.038], [6.231, 1.363, 1.038], [4.154, 0.0, 1.038], [2.077, 7.283, 1.038], [4.154, 5.92, 1.038], [2.077, 1.363, 1.038], [0.0, 10.478, 3.116], [6.231, 8.88, 3.116], [0.0, 4.557, 3.116], [6.231, 2.96, 3.116], [4.154, 10.478, 3.116], [2.077, 8.88, 3.116], [4.154, 4.557, 3.116], [2.077, 2.96, 3.116], [0.0, 0.0, 5.193], [6.231, 7.283, 5.193], [0.0, 5.92, 5.193], [6.231, 1.363, 5.193], [4.154, 0.0, 5.193], [2.077, 7.283, 5.193], [4.154, 5.92, 5.193], [2.077, 1.363, 5.193], [4.187, 4.478, 7.157], [4.004, 10.425, 7.144], [8.275, 10.583, 7.292], [6.184, 9.022, 7.165], [0.042, 4.648, 7.399], [6.338, 2.96, 7.302], [2.054, 2.891, 7.316], [1.916, 8.845, 7.3], [4.242, 6.008, 9.041], [3.962, 11.725, 9.22], [0.0, 12.071, 9.335], [6.03, 1.257, 9.278], [6.043, 7.68, 9.421], [2.131, 7.358, 9.515], [2.129, 1.561, 9.683], [1.292, 4.743, 9.95], [3.996, 9.18, 10.684], [8.164, 6.954, 10.964], [3.764, 4.773, 11.232], [0.443, 10.656, 11.228], [8.176, 3.054, 11.317], [5.282, 2.35, 11.598], [5.56, 6.923, 12.051], [5.59, 11.014, 12.336], [2.367, 6.957, 12.592], [2.331, 2.945, 12.586], [2.564, 11.001, 12.703], [7.938, 0.939, 13.064], [7.938, 5.126, 13.04], [7.879, 9.013, 13.097], [4.643, 5.001, 14.121], [4.675, 8.983, 14.16], [4.697, 1.085, 14.222], [6.55, 3.078, 14.261], [6.536, 7.018, 14.45], [6.564, 10.932, 14.523], [1.909, 8.961, 14.484], [1.885, 5.014, 14.5], [1.905, 1.059, 14.529], [3.215, 6.987, 15.34], [3.211, 3.056, 15.336], [3.234, 10.938, 15.416], [6.925, 5.014, 15.775], [6.954, 1.105, 15.797], [6.93, 8.961, 15.838], [0.493, 3.047, 15.833], [0.5, 7.001, 15.849], [0.525, 10.926, 15.867], [5.44, 3.054, 16.942], [5.419, 6.994, 16.96], [5.438, 10.956, 16.987], [2.779, 5.018, 17.268], [2.792, 8.953, 17.284], [2.793, 1.099, 17.295], [7.753, 5.017, 18.406], [7.76, 8.975, 18.436], [7.765, 1.08, 18.419], [1.319, 3.057, 18.507], [1.315, 6.989, 18.5], [1.333, 10.947, 18.509], [5.001, 5.016, 18.844], [5.003, 8.968, 18.862], [5.012, 1.091, 18.864], [6.341, 3.041, 19.664], [6.33, 6.996, 19.657], [6.332, 10.955, 19.673], [1.712, 5.016, 20.001], [1.728, 8.973, 20.008], [1.719, 1.084, 20.012], [3.589, 3.054, 20.105], [3.583, 6.987, 20.091], [3.589, 10.956, 20.119], [0.248, 3.043, 21.242], [0.246, 6.999, 21.197], [0.243, 10.956, 21.207], [5.915, 5.012, 21.534], [5.893, 8.982, 21.56], [5.904, 1.075, 21.582]]}}], "notes_on_the_results": {"why_null": "Values of interface_energy_J_per_m2 and interface_energy_with_no_reservoir_J_per_m2 that aren't known to be sound are left out.", "notes": ["in cells 1 and 2 the two interfaces together are rich in the semiconductor's anions, as the search could choose among a face's endings and add atoms; a real contact with fewer to draw on could have another barrier", "at electron barriers under 0.17 eV the Fermi level is inside r²SCAN's own conduction band, whose electrons may hold the barrier up", "in 2 of its 3 cells the two crystals have mixed, so the interface isn't abrupt: the barrier there is that of the mixed layer found, and not of the contact's own crystal and face, and the interface energy includes the heat of that reaction, as far as this thin cell and short search let it go", "the search could add or remove atoms at the chemical potentials given, as if from a reservoir", "the calculated gap is 0.2 to 0.4 eV narrower than the measured one"]}, "run_times": ["structure search with the learned potential PET-MAD, 3 runs (119 to 176 atoms): 520 to 669 s each on 16 vCPUs (Intel Xeon).", "r²SCAN relaxation of a contact's cell in our DFT code, 2 runs (119 to 134 atoms): 69 to 341 s each on 16 vCPUs (AMD EPYC, Intel Xeon).", "r²SCAN single point of a contact's cell in our DFT code, 3 runs (119 to 176 atoms): 64 to 84 s each on 32 vCPUs (AMD EPYC, Intel Xeon).", "r²SCAN single point of the bulk semiconductor in our DFT code (4 atoms): 7 s on 16 vCPUs (Intel Xeon).", "r²SCAN single points of the bulk references in our DFT code, 5 runs (1 to 8 atoms): 4 to 34 s each on 8 vCPUs (AMD EPYC, Intel Xeon).", "r²SCAN single points of the bulk references in our DFT code, 2 runs (2 atoms): 4 to 6 s each on 16 vCPUs (AMD EPYC).", "r²SCAN relaxation of a contact's cell in our DFT code (176 atoms): 301 s on 32 vCPUs (Intel Xeon)."]}